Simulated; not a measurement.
{"formula": "Ba2SrV2O8", "space_group": "R-3m", "property": "Bader charges", "method": {"name": "r²SCAN, with Bader's analysis of the density", "program": "our DFT code", "known_error": "In our tests on over 100 crystals, our DFT code's and VASP's mean charges of an element differed by 0.01 e in the median, and by about 0.3 e at most, in perchlorates, where our DFT code's match a calculation with all the electrons."}, "notes": ["A Bader charge is not an oxidation state: in a salt it's usually smaller, and in an alloy it also counts how the atoms share the space.", "Our own script averages the atoms' charges, and gives any maximum of the density on a bond between two like atoms of a non-metal or metalloid to those atoms.", "The remaining notes are on the crystal's structure and ground state.", "In our tests on thirteen oxides of pentavalent V, the gap in r²SCAN was from 13% narrower than the measured one to 30% wider, and more often wider."], "caution": "The crystal's structure or ground state is in some doubt; see the notes after the results.", "structure": {"cell": {"a": 5.742, "c": 21.05}, "sites": [["Ba", "6c", 0, 0, 0.2033], ["Sr", "3a", 0, 0, 0], ["V", "6c", 0, 0, 0.4037], ["O", "6c", 0, 0, 0.3237], ["O", "18h", 0.163, 0.837, 0.5694]], "relaxed_in": "r²SCAN", "starting_structure": "a calculated one from the Open Quantum Materials Database"}, "values": {"mean_charges_e": {"Ba": 1.62, "Sr": 1.7, "V": 2.23, "O": -1.18}, "mean_basin_volumes_Å3": {"Ba": 22.2, "Sr": 17.9, "V": 7.3, "O": 15.4}}, "ground_state": {"method": "r²SCAN", "program": "our DFT code", "energy_above_hull_meV_per_atom": 16, "magnetic_order": "none"}, "notes_on_the_results": {"notes": ["The remaining notes are on the crystal's structure and ground state.", "Another structure of this formula, one from the Materials Project in space group R3m, lies 7 meV per atom below the crystal."]}, "run_times": {"this_property": ["Our DFT code, r²SCAN single point with Bader charges (13 atoms, 196 k-points): 13 s on 4 vCPUs (AMD EPYC)."]}}